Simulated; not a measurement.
{"formula": "MgHgZn2S4", "space_group": "I-42m", "property": "point defect", "of": {"defect": "Al on Mg's site"}, "method": {"name": "HSE06 supercell at one k-point, with the atoms held where r²SCAN left them after a search in PBEsol, and corrected for its size", "program": "VASP 6.6.1, with our DFT code for the band gap and the permittivities, and pydefect 0.10.1 for the correction"}, "notes": ["Charges from +1 to −1 were calculated, in a supercell of 48 atoms whose images lie 10.4 Å apart. There, at one mean-value k-point, away from Γ, VASP relaxed twelve defect structures with PBEsol, and then, with r²SCAN, the best at each charge that the defect held. A relaxation stops, often at its first step in the second functional, once it is predicted to gain under 4 meV more in the first or 8 meV in the second, and that gain is counted. One that runs out of steps may have up to 50 meV left. The size correction (after Kumagai and Oba) uses a static permittivity of 9.9.", "VASP then ran HSE06 on three of the defect's structures and on the perfect cell, with the atoms held. Those are the states that were stable in r²SCAN or might become so, and the hybrid hasn't tested any other charge. The valence-band top is the perfect cell's highest level, moved by r²SCAN's step from its k-point to the true top, and the gap of 2.7 eV is HSE06's by our DFT code. These values leave out spin–orbit coupling, which hardly changes the ground state's gap.", "Only the nearest neighbours are listed, so longer bonds may be left out.", "The remaining notes are on the crystal's structure and ground state.", "The gap in r²SCAN is typically 20 to 30% too narrow, by our tests."], "caution": "Some of these results are doubtful; see the notes after them.", "structure": {"cell": {"a": 5.544, "c": 11.337}, "sites": [["Mg", "2a", 0, 0, 0], ["Hg", "2b", 0, 0, 0.5], ["Zn", "4d", 0, 0.5, 0.25], ["S", "8i", 0.2406, 0.2406, 0.1358]], "relaxed_in": "r²SCAN", "starting_structure": "a calculated one from the Alexandria database"}, "values": {"host_band_gap_eV": 2.68, "stable_charges": [1, 0], "transition_levels": [{"charges": "+1/0", "above_valence_band_eV": 2.65, "below_conduction_band_eV": 0.03, "kind": "shallow donor"}]}, "ground_state": {"method": "r²SCAN", "program": "our DFT code", "energy_above_hull_meV_per_atom": 31, "magnetic_order": "none"}, "notes_on_the_results": {"notes": ["As the Fermi level rises through the gap, the defect's charge goes from +1 to 0. (+1/0) is shallow: no deeper state of its electron was found, and a hydrogen-like model with a calculated band mass of 0.22 free-electron masses binds it by roughly 0.03 eV. No negative state was found to be stable in the gap (though the crossing (+1/−1) lies only 0.37 eV inside the conduction band).", "Counting from the valence-band top, the study from r²SCAN's energies, in the same gap, has (+1/0) shallow, about 0.03 eV from the conduction-band bottom by a hydrogen-like model.", "At a charge of +1, it has 4 S at 2.29 Å, where Mg had 4 S at 2.44 Å.", "In HSE06 some of the charge is in a band at a charge of 0, so that state is left out.", "These further numbers aren't settled. A state at a charge of 0 isn't counted, since some of the charge is in a band. If it is counted, then by HSE06's own states, at +1, 0 and −1, (+1/0) lies 0.52 eV inside the conduction band. The energy of so spread an electron depends on the cell. At its one k-point, the perfect crystal's lowest empty level lies 0.92 eV above the conduction-band bottom, and the electron gains up to 0.13 eV by exchange with itself.", "A shallow level's depth isn't the hybrid's own, since the model takes its mass and permittivity from the study in r²SCAN. HSE06 often makes so wide a gap too narrow, by a few tenths of an eV or, in the widest, by over 2 eV, so levels may lie further from one edge or both than is given, and one just inside the true gap may be missed."], "on_the_method": {"known_error": "Twenty donors' levels were 0.13 eV from measured ones on average, but the eight deeper than 0.1 eV were 0.3 off and the worst 1.2."}}, "run_times": {"this_property": ["Our DFT code, r²SCAN single point (8 atoms, 75 k-points): 6 s on 4 vCPUs (AMD EPYC).", "Our DFT code, HSE06 single point (8 atoms, 75 k-points): 24 s on 16 vCPUs (AMD EPYC).", "Our DFT code, r²SCAN single point with band energies (8 atoms, 147 k-points, bands at 4 k-points): 8 s on 4 vCPUs (AMD EPYC).", "Our DFT code, r²SCAN DFPT Γ-point phonons, permittivity and Born charges with their ground state (8 atoms, 5×5×5 k-mesh, further k-points of its own for the field's response): 35 s on 16 vCPUs (AMD EPYC).", "pydefect, finite-size charge corrections, 19 runs: 2 to 3 s each on 4 vCPUs (AMD EPYC), summing to 49 s.", "Its runs, timed or not, include those on the perfect crystal, and the semilocal search for the defect's structures."]}}